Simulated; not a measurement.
{"formula": "Ba2CrO4", "space_group": "Pnma", "property": "effective masses", "method": {"name": "r²SCAN+U without spin–orbit coupling or phonons, as the bare bands' conductivity masses, averaged over each edge's carriers at 300 K", "program": "The DFT code and BoltzTraP2 26.3.1"}, "notes": ["A carrier's mass is the harmonic mean over directions.", "The distance to the next band is the least at one k-point, among the states within 0.1 eV of the edge.", "A density-of-states mass is that of one band with both spins which would hold as many carriers.", "The moments are held in their order, which a real crystal may have lost at 300 K. Another order, even of nearly the same energy, can halve or double a heavy mass.", "These masses can depend strongly on the U, and with the same U two codes differed by a quarter in one of our tests. Real carriers in such a crystal may hop as small polarons, which are left out.", "Coordinates of k are in the reciprocal axes of the conventional cell.", "The remaining notes are on the crystal's structure and ground state.", "In our tests on oxides, the gap in r²SCAN with a U missed measured ones by 0.5 eV on average, and was about as often too wide as too narrow.", "r²SCAN+U can choose the wrong magnetic order, or give one to a crystal that really has none."], "caution": "Some of these results are doubtful; see the notes after them.", "structure": {"cell": {"a": 7.637, "b": 5.9, "c": 10.526}, "sites": [["Ba", "4c", 0.0059, 0.25, 0.1961], ["Ba", "4c", 0.3494, 0.25, 0.9262], ["Cr", "4c", 0.2816, 0.25, 0.5783], ["O", "4c", 0.0107, 0.25, 0.9197], ["O", "4c", 0.1888, 0.25, 0.4217], ["O", "8d", 0.1915, 0.0046, 0.648]], "relaxed_in": "r²SCAN+U (U = 1 eV on Cr)", "starting_structure": "a calculated one from the Materials Project"}, "values": {"electron_mass_mₑ": 1.4, "electron_masses_by_direction_mₑ": {"along a": 1.2, "along c": 1.4, "along b": 1.6}, "electron_density_of_states_mass_mₑ": 0.78, "effective_density_of_conduction_states_at_300_K_per_cm3": 1.7e+19, "conduction_bottom_at": "Γ", "distance_to_the_next_conduction_band_of_its_spin_eV": 0.23, "distance_to_the_conduction_bottom_of_the_other_spin_eV": 0.19, "hole_mass_mₑ": 9.6, "hole_masses_by_direction_mₑ": {"along b": 4.1, "along a": 20, "along c": 44}, "hole_density_of_states_mass_mₑ": 6.2, "effective_density_of_valence_states_at_300_K_per_cm3": 3.9e+20, "valence_top_at": "near k = (0.28, 0, 0)", "distance_to_the_next_valence_band_of_its_spin_eV": 0.0, "distance_to_the_valence_top_of_the_other_spin_eV": 0.06}, "ground_state": {"method": "r²SCAN+U", "program": "dft", "energy_above_hull_meV_per_atom": 0, "magnetic_order": "ferrimagnetic", "kind_of_order_is_decided_in_this_method": false}, "notes_on_the_results": {"notes": ["The valence band comes within 0.02 eV of its top at Γ too.", "The gap of these bands, 1.83 eV, is well under HSE06's, 3.27, but HSE06 can overstate the gaps of such compounds, so either may be the nearer.", "The remaining notes are on the crystal's structure and ground state.", "The magnetic order is undecided, since the lowest states are too close to rank with confidence.", "The gap depends on the order: in r²SCAN+U and on the same k-points, another state, with opposed spins and no net moment, has a gap that is 0.08 eV wider."], "on_the_method": {"known_error": "We have no test on magnets or on bands as narrow as its holes', whose masses depend strongly on the functional and the U, and whose real carriers often hop as small polarons."}}, "run_times": {"this_property": ["r²SCAN+U single point with band energies, 6 runs (28 atoms, 80 k-points, spin-polarised): from 59 s (bands at 1 k-point) to 6.6 min (bands at 320 k-points) on 16 vCPUs, summing to 19 min.", "BoltzTraP2, band interpolation and Boltzmann transport (28 atoms, 15 bands, 375 irreducible k-points): 4 s on 4 vCPUs (AMD EPYC).", "Together these used 5.1 vCPU-hours."]}}